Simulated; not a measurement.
{"material": "Hf0.5Zr0.5O2 with Si on 9.38% of the cation sites, stress-free", "wanted": "its permittivity, stiffness and piezoelectric constants", "series": ["Hf0.5Zr0.5O2 with n Si on cation sites, in a cell of 32 formula units, stress-free: the number n changes", "Fluorite oxides with 3 Si on cation sites, in a cell of 32 formula units, stress-free: the host changes", "Hf0.5Zr0.5O2 with 3 X on cation sites, in a cell of 32 formula units, stress-free: the element X changes"], "method": "Plane-wave PAW DFT in our DFT code, at 0 K, in a neutral periodic cell of 32 formula units, Zr15Hf14Si3O64, with a smooth cutoff centred at 570 eV (510 in HSE06). Structures were searched with the learned potential PET-MAD, and relaxed on the forces of r²SCAN+rVV10. The cations are in one fixed quasi-random arrangement. The search for the tetragonal phase leans against forms in which Hf and Zr lose their eighth bond, so such a form can lie lower. The cell's edges are relaxed and its angles held, but for the monoclinic one. Values in r²SCAN, PBEsol, LDA and HSE06 are each relaxed again in that functional, on its own lattice. Gaps are between the last filled and the first empty level on four k-points that include Γ, after a search for lower electronic states. Optical permittivities and Born charges are by perturbation theory, on k-points that our DFT code refines. The ions' harmonic response, the stiffness and the Berry phases are by finite differences on the k-point (¼, ¼, ¼), and in HSE06 on those four points.", "definitions": "Permittivities are relative and at fixed strain, stiffnesses are at fixed field, and piezoelectric constants are the proper ones. All are those of one domain, with no part from moving walls, hopping defects or a change of phase. Axes 1, 2 and 3 are x, y and z, which lie along or near each cell's a, b and c. In the polar phase a is the long axis, and c points along the polarisation as counted from the fluorite structure. The tetragonal phase has a cell like the fluorite's, and its fourfold axis is that of its largest shift, which is usually a. d33f is along c, with the plane across it clamped. A mean is a third of the trace. The effective polar frequency is that at which one vibration with all the Born charges' strength would give the ions' part of the permittivity. The shifts are means along axis 3, for a field or a strain along it, and linearity is tested only there. Coordinations are Hoppe's effective ones.", "known_errors": ["Mean errors of r²SCAN+rVV10 against measurements at room temperature, with marks that were set beforehand: monoclinic and polar fluorites' static permittivity, 17% on 4 values (mark 25%); bulk yttria-stabilised zirconia's static permittivity, 21% on 4 values (mark 20%) and 44% on 1 change with doping, which misses; doped tetragonal and cubic films' static permittivity, 41% on 6 values (mark 25%), which misses; yttria-stabilised zirconia's optical permittivity, 9% on 1 value (mark 10%).", "For HfO2 and its alloys alone, the sizes were off by these amounts: static permittivity −31 to +145% (8 values).", "For ZrO2 and its alloys alone, the sizes were off by these amounts: static permittivity −11 to +27% (6 values); optical permittivity +9% (1 value).", "Laboratories differ by up to about half on these permittivities. Stiffnesses, piezoelectric constants, strained films and uncompensated vacancies weren't checked against measurements.", "Against denser k-meshes, in one or two doped cells, the semilocal permittivities, stiffnesses and e33 moved by 0.2% at most, and the shears' e by under 2%, but the one k-point splits tetragonal HfO2's two equal principal values by up to 6%.", "In 16 polar cells VASP, along our DFT code's patterns of shifts, differed on average by 2.9% in the ions' part of ε33, 3.7% in e33 and 0.6% in C33.", "In 3 doped hafnias, the standard deviation between two or three quasi-random arrangements was 0 to 2% in the monoclinic phase's mean static permittivity, 1 to 5% in the polar one's, 18 to 39% in the tetragonal one's and 7 to 43% in e33.", "In 5 doped zirconias, the standard deviation between two or three quasi-random arrangements was 0 to 1% in the monoclinic phase's mean static permittivity, 1 to 10% in the polar one's, 2 to 7% in the tetragonal one's and 3 to 32% in e33."], "doubts": ["Some of these results are doubtful; see the notes after them."], "phases": {"polar orthorhombic (Pca2₁)": {"mean_static_permittivity": {"r²SCAN+rVV10": 30.9, "PBEsol": 29.3, "LDA": 25.6}, "static_permittivity_11_22_33": {"r²SCAN+rVV10": [20.2, 29.0, 43.4], "PBEsol": [22.5, 30.2, 35.3], "LDA": [20.6, 26.9, 29.2]}, "mean_optical_permittivity": {"r²SCAN+rVV10": 4.76, "PBEsol": 5.19, "LDA": 5.21}, "e33_C_per_m2": {"r²SCAN+rVV10": -3.33, "PBEsol": -2.7, "LDA": -1.87}, "e31_C_per_m2": {"r²SCAN+rVV10": -2.35, "PBEsol": -2.73, "LDA": -1.66}, "e32_C_per_m2": {"r²SCAN+rVV10": -2.61, "PBEsol": -2.17, "LDA": -1.48}, "e15_C_per_m2": {"r²SCAN+rVV10": -0.39, "PBEsol": -0.63, "LDA": -0.27}, "e24_C_per_m2": {"r²SCAN+rVV10": 1.11, "PBEsol": 1.04, "LDA": 0.97}, "d33_pm_per_V": {"r²SCAN+rVV10": -9.1, "PBEsol": -10.2, "LDA": -3.4}, "d31_pm_per_V": {"r²SCAN+rVV10": -5.8, "PBEsol": -11.5, "LDA": -2.8}, "d32_pm_per_V": {"r²SCAN+rVV10": -3.0, "PBEsol": -1.6, "LDA": -1.6}, "d15_pm_per_V": {"r²SCAN+rVV10": -9.8, "PBEsol": -22.5, "LDA": -4.2}, "d24_pm_per_V": {"r²SCAN+rVV10": 17.9, "PBEsol": 19.7, "LDA": 12.4}, "d33f_pm_per_V": {"r²SCAN+rVV10": -11.51, "PBEsol": -12.16, "LDA": -4.91}, "C11_C22_C33_GPa": {"r²SCAN+rVV10": [291, 359, 357], "PBEsol": [270, 329, 323], "LDA": [355, 380, 380]}, "C23_C13_C12_GPa": {"r²SCAN+rVV10": [122, 93, 122], "PBEsol": [102, 70, 103], "LDA": [138, 122, 148]}, "C44_C55_C66_GPa": {"r²SCAN+rVV10": [72, 45, 90], "PBEsol": [70, 40, 86], "LDA": [79, 67, 107]}, "Hill_bulk_and_shear_moduli_GPa": {"r²SCAN+rVV10": [181, 80], "PBEsol": [151, 74], "LDA": [213, 95]}, "gap_eV": {"r²SCAN+rVV10": 4.37, "PBEsol": 3.85, "LDA": 3.81}, "lattice_constants_A": {"r²SCAN+rVV10": [5.276, 4.985, 5.054], "PBEsol": [5.265, 4.978, 5.044], "LDA": [5.204, 4.938, 4.994]}, "no_value": {"r²SCAN": "It relaxed to a structure nearer to the tetragonal phase. It ended 0.37 Å rms from the pure tetragonal phase, with 2 atoms over 0.7 Å from its sites, and 22% of the way to the polar phase.", "HSE06": "It relaxed to a structure nearer to the tetragonal phase. It ended 0.38 Å rms from the pure tetragonal phase, with 3 atoms over 0.7 Å from its sites, and 23% of the way to the polar phase."}, "what_explains_them_in_r²SCAN+rVV10": {"volume_per_cation_site_A3": 33.23, "density_g_per_cm3": 7.769, "by_element": {"Si": {"coordination": 4.8, "bond_A": 1.752, "bader_charge_e": 3.3, "mean_born_charge_e": 4.22, "shift_against_O_pm_per_MV_per_cm": 0.22, "shift_against_O_pm_per_percent_of_strain": 0.14}, "Hf": {"coordination": 6.3, "bond_A": 2.11, "bader_charge_e": 2.73, "mean_born_charge_e": 5.23, "shift_against_O_pm_per_MV_per_cm": 1.86, "shift_against_O_pm_per_percent_of_strain": -1.99}, "Zr": {"coordination": 6.4, "bond_A": 2.131, "bader_charge_e": 2.69, "mean_born_charge_e": 5.31, "shift_against_O_pm_per_MV_per_cm": 2.06, "shift_against_O_pm_per_percent_of_strain": -2.46}, "O": {"coordination": 2.9, "bond_A": 2.054, "bader_charge_e": -1.38, "mean_born_charge_e": -2.59}}, "largest_shear_stress_that_the_held_shape_leaves_GPa": 1.7, "anions'_mean_polar_shift_A": 0.195, "effective_polar_frequency_per_cm": 259, "ions'_part_of_the_permittivity_33": {"linear": 38.6, "between fields of ±1 MV/cm": 41.2}, "with_the_ions_clamped": {"e33_C_per_m2": 0.5, "C33_GPa": 458}, "ions'_part_of_e33_C_per_m2": {"linear": -3.82, "between strains of ±0.5%": -3.87}}}, "tetragonal (P4₂/nmc)": {"mean_static_permittivity": {"r²SCAN+rVV10": 44.2, "r²SCAN": 40.0, "PBEsol": 50.6, "LDA": 38.3, "HSE06": 37.8}, "static_permittivity's_principal_values": {"r²SCAN+rVV10": [18.3, 39.2, 75.0], "r²SCAN": [18.6, 40.4, 61.2], "PBEsol": [19.7, 43.5, 88.7], "LDA": [19.1, 35.6, 60.2], "HSE06": [18.7, 38.4, 56.3]}, "mean_optical_permittivity": {"r²SCAN+rVV10": 4.75, "r²SCAN": 4.72, "PBEsol": 5.17, "LDA": 5.18, "HSE06": 4.43}, "gap_eV": {"r²SCAN+rVV10": 4.67, "r²SCAN": 4.69, "PBEsol": 4.15, "LDA": 4.11, "HSE06": 5.88}, "lattice_constants_A": {"r²SCAN+rVV10": [5.237, 5.028, 5.029], "r²SCAN": [5.262, 5.038, 5.039], "PBEsol": [5.221, 5.023, 5.026], "LDA": [5.148, 4.983, 4.993], "HSE06": [5.249, 5.03, 5.033]}, "share_of_Hf_and_Zr_with_eight_bonds_of_those_that_vacancies_allow": {"r²SCAN+rVV10": 0.52, "r²SCAN": 0.48, "PBEsol": 0.55, "LDA": 0.72, "HSE06": 0.48}, "no_value": {"r²SCAN+rVV10": "It's unstable against some strain, so nothing that rests on its stiffness is given."}, "what_explains_them_in_r²SCAN+rVV10": {"volume_per_cation_site_A3": 33.1, "density_g_per_cm3": 7.799, "by_element": {"Si": {"coordination": 4.0, "bond_A": 1.666, "bader_charge_e": 3.31, "mean_born_charge_e": 3.93, "shift_against_O_pm_per_MV_per_cm": 0.68}, "Hf": {"coordination": 6.2, "bond_A": 2.117, "bader_charge_e": 2.74, "mean_born_charge_e": 5.25, "shift_against_O_pm_per_MV_per_cm": 1.6}, "Zr": {"coordination": 6.3, "bond_A": 2.131, "bader_charge_e": 2.7, "mean_born_charge_e": 5.34, "shift_against_O_pm_per_MV_per_cm": 1.45}, "O": {"coordination": 2.8, "bond_A": 2.04, "bader_charge_e": -1.39, "mean_born_charge_e": -2.58}}, "largest_shear_stress_that_the_held_shape_leaves_GPa": 2.2, "anions'_mean_tetragonal_shift_along_a_b_c_A": [0.35, 0.03, 0.08], "effective_polar_frequency_per_cm": 210, "ions'_part_of_the_permittivity_33": {"linear": 34.6, "between fields of ±1 MV/cm": 34.8}}}, "monoclinic (P2₁/c)": {"mean_static_permittivity": {"r²SCAN+rVV10": 19.1, "r²SCAN": 19.4, "PBEsol": 19.8, "LDA": 18.8, "HSE06": 18.8}, "static_permittivity's_principal_values": {"r²SCAN+rVV10": [16.2, 19.3, 21.8], "r²SCAN": [16.5, 19.5, 22.2], "PBEsol": [17.0, 19.6, 22.9], "LDA": [16.4, 18.9, 21.3], "HSE06": [16.3, 18.8, 21.5]}, "mean_optical_permittivity": {"r²SCAN+rVV10": 4.6, "r²SCAN": 4.57, "PBEsol": 4.99, "LDA": 5.0, "HSE06": 4.29}, "Hill_bulk_and_shear_moduli_GPa": {"r²SCAN+rVV10": [178, 82]}, "gap_eV": {"r²SCAN+rVV10": 4.51, "r²SCAN": 4.48, "PBEsol": 3.93, "LDA": 3.94, "HSE06": 5.65}, "lattice_constants_A": {"r²SCAN+rVV10": [5.349, 5.092, 5.07], "r²SCAN": [5.368, 5.109, 5.088], "PBEsol": [5.34, 5.09, 5.082], "LDA": [5.287, 5.046, 5.039], "HSE06": [5.357, 5.108, 5.084]}, "what_explains_them_in_r²SCAN+rVV10": {"angles_deg": [90.0, 90.0, 98.3], "volume_per_cation_site_A3": 34.17, "density_g_per_cm3": 7.555, "by_element": {"Si": {"coordination": 4.3, "bond_A": 1.702, "bader_charge_e": 3.3, "mean_born_charge_e": 4.0, "shift_against_O_pm_per_MV_per_cm": 0.34}, "Hf": {"coordination": 6.5, "bond_A": 2.119, "bader_charge_e": 2.73, "mean_born_charge_e": 5.15, "shift_against_O_pm_per_MV_per_cm": 0.62}, "Zr": {"coordination": 6.2, "bond_A": 2.116, "bader_charge_e": 2.68, "mean_born_charge_e": 5.22, "shift_against_O_pm_per_MV_per_cm": 0.61}, "O": {"coordination": 2.9, "bond_A": 2.041, "bader_charge_e": -1.38, "mean_born_charge_e": -2.54}}, "largest_shear_stress_that_the_held_shape_leaves_GPa": 0.5, "effective_polar_frequency_per_cm": 339, "ions'_part_of_the_permittivity_33": {"linear": 14.6, "between fields of ±1 MV/cm": 14.7}}}}, "changes": {"from": "Hf0.5Zr0.5O2, stress-free", "the polar phase's mean static permittivity": {"r²SCAN+rVV10": 8.0, "PBEsol": 5.1, "LDA": 2.9, "methods_agree_on_the_sign": "yes"}, "the polar phase's e33, in C/m²": {"r²SCAN+rVV10": -1.81, "PBEsol": -1.26, "LDA": -0.26, "methods_agree_on_the_sign": "yes"}, "the polar phase's d33 with its plane clamped, in pm/V": {"r²SCAN+rVV10": -7.63, "PBEsol": -8.34, "LDA": -0.75, "methods_agree_on_the_sign": "yes"}, "the tetragonal phase's mean static permittivity": {"r²SCAN+rVV10": -16.0, "r²SCAN": -37.3, "PBEsol": -12.8, "LDA": -7.9, "HSE06": -25.1, "methods_agree_on_the_sign": "yes"}, "the monoclinic phase's mean static permittivity": {"r²SCAN+rVV10": 0.6, "r²SCAN": 0.6, "PBEsol": 0.4, "LDA": 0.3, "HSE06": 0.7, "methods_agree_on_the_sign": "yes"}}, "r²SCAN+rVV10_structure_of_the_polar_phase": {"cell_A": [[10.552, 0.0, 0.0], [0.0, 9.97, 0.0], [0.0, 0.0, 10.108]], "fractional_positions": {"Si": "0.9773 0.0374 0.9732; 0.7843 0.5010 0.7478; 0.4675 0.5005 0.4876", "Hf": "0.9802 0.9887 0.5040; 0.0107 0.7649 0.2525; 0.9950 0.4958 0.4998; 0.0225 0.2581 0.7405; 0.7434 0.7371 0.4934; 0.7413 0.2684 0.5140; 0.5252 0.7247 0.7320; 0.5138 0.7528 0.2528; 0.4753 0.4896 0.0084; 0.5221 0.2671 0.7501; 0.2725 0.9866 0.2545; 0.2274 0.7609 0.0140; 0.2319 0.7601 0.5105; 0.2372 0.2531 0.9992", "Zr": "0.0070 0.7667 0.7673; 0.9803 0.4882 0.9952; 0.0109 0.2510 0.2471; 0.7540 0.9856 0.7445; 0.7629 0.9879 0.2441; 0.7331 0.7505 0.0009; 0.7658 0.4917 0.2496; 0.7281 0.2564 0.0011; 0.4869 0.9891 0.9979; 0.4934 0.9864 0.5057; 0.5188 0.2609 0.2675; 0.2718 0.9990 0.7533; 0.2628 0.5031 0.7467; 0.2573 0.4908 0.2545; 0.2391 0.2461 0.4907", "O": "0.8421 0.8513 0.8646; 0.8901 0.8484 0.6222; 0.8593 0.8613 0.3801; 0.8690 0.8317 0.1352; 0.9205 0.5906 0.8181; 0.8202 0.5783 0.5939; 0.9216 0.6055 0.3466; 0.8151 0.5795 0.0735; 0.8422 0.3760 0.8608; 0.9112 0.3510 0.6101; 0.8612 0.3566 0.3699; 0.8847 0.3438 0.1157; 0.9314 0.0994 0.8279; 0.8251 0.0955 0.5827; 0.9324 0.0865 0.3229; 0.8407 0.0710 0.0569; 0.5964 0.8652 0.8657; 0.6435 0.8671 0.6163; 0.6133 0.8902 0.3699; 0.6334 0.8882 0.1187; 0.6833 0.6155 0.8134; 0.5663 0.6242 0.5562; 0.6819 0.6564 0.3188; 0.5672 0.6495 0.0791; 0.5906 0.3677 0.9065; 0.6839 0.3828 0.6745; 0.5959 0.3989 0.4160; 0.6323 0.3896 0.1457; 0.6763 0.1395 0.8410; 0.5843 0.1486 0.5894; 0.6846 0.1615 0.3356; 0.5823 0.1443 0.0961; 0.3373 0.8738 0.8919; 0.3928 0.8518 0.6347; 0.3656 0.8515 0.3828; 0.3907 0.8568 0.1315; 0.4213 0.6005 0.8382; 0.3312 0.5929 0.5663; 0.4357 0.5855 0.3373; 0.3154 0.5972 0.0887; 0.3509 0.3623 0.8694; 0.4294 0.3896 0.6193; 0.3622 0.3683 0.3859; 0.3839 0.3519 0.1299; 0.4330 0.1026 0.8316; 0.3331 0.0970 0.5819; 0.4286 0.0968 0.3406; 0.3222 0.0927 0.0820; 0.0687 0.9088 0.9189; 0.1362 0.8902 0.6468; 0.1149 0.8912 0.3926; 0.1462 0.8773 0.1523; 0.1723 0.6647 0.8395; 0.0814 0.6463 0.5966; 0.1738 0.6496 0.3420; 0.0623 0.6481 0.0866; 0.1057 0.3938 0.8676; 0.1575 0.3819 0.6206; 0.1082 0.3864 0.3723; 0.1349 0.3823 0.1217; 0.1813 0.1582 0.8241; 0.0787 0.1470 0.5740; 0.1811 0.1550 0.3165; 0.0668 0.1431 0.0576"}}, "notes_on_the_results": {"doubts": ["The polar phase's softest strain has a modulus of 40 GPa in r²SCAN+rVV10, 31 GPa in PBEsol and 66 GPa in LDA, so the constants d that involve it are uncertain.", "The methods disagree widely on the polar phase's e33, in C/m²: from -3.33 to -1.87.", "In every method the tetragonal cell has distorted with the cell's own period, and only 48 to 72% of the Hf and Zr that could have eight bonds keep them. That can halve its permittivity.", "In r²SCAN+rVV10 the tetragonal cell would deform if it were wholly free, so its permittivity is only that of a held cell. The other methods weren't tested for that.", "In every method the monoclinic cell lies 33 to 39% of the way from the pure phase to the tetragonal phase, so its permittivity can be far from an undistorted one's."]}, "run_times": ["one phase's search with PET-MAD, and its r²SCAN+rVV10 relaxations in our DFT code, 3 runs (96 atoms): 628 to 1,293 s each on 4 vCPUs (AMD EPYC).", "one phase's search with PET-MAD, and its r²SCAN+rVV10 relaxations in our DFT code, 3 runs (96 atoms): 427 to 512 s each on 8 vCPUs (AMD EPYC).", "r²SCAN+rVV10 relaxations and responses to fields and strains, for 3 phases, in our DFT code (96 atoms): 2,564 s on 16 vCPUs (AMD EPYC).", "the phases relaxed again in r²SCAN, in our DFT code, with steps from PET-MAD (96 atoms): 351 s on 8 vCPUs (AMD EPYC).", "r²SCAN relaxations and responses to fields and strains, for 2 phases, in our DFT code (96 atoms): 705 s on 16 vCPUs (AMD EPYC).", "the phases relaxed again in PBEsol, in our DFT code, with steps from PET-MAD (96 atoms): 123 s on 8 vCPUs (AMD EPYC).", "PBEsol relaxations and responses to fields and strains, for 3 phases, in our DFT code (96 atoms): 922 s on 16 vCPUs (AMD EPYC).", "the phases relaxed again in LDA, in our DFT code, with steps from PET-MAD (96 atoms): 165 s on 8 vCPUs (AMD EPYC).", "LDA relaxations and responses to fields and strains, for 3 phases, in our DFT code (96 atoms): 805 s on 16 vCPUs (AMD EPYC).", "HSE06 relaxations and responses to fields and strains, for 3 phases, in our DFT code (96 atoms): 464 s on one H200."]}